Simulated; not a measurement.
{"formula": "BaCa2Zr2O7", "space_group": "Imm2", "property": "spin–orbit splittings at the band edges", "method": {"name": "r²SCAN with spin–orbit coupling", "program": "dft", "known_error": "In our tests on 11 semiconductors with no atom heavier than tellurium, r²SCAN's split-off energies were typically 5% under the measured ones (in Carrier and Wei, arXiv:cond-mat/0403409), while its gaps are usually too narrow, and its spin splittings have had only one test against measurement (Sakano et al., arXiv:1205.3005)."}, "notes": ["The bands, and so the gap, were made self-consistent with spin–orbit coupling, with no atom moved.", "Coordinates of k are in the reciprocal axes of the conventional cell.", "The remaining notes are on the crystal's structure and ground state.", "The gap in r²SCAN is typically 20 to 30% too narrow, by our tests."], "values": {"r²SCAN_gap_without_the_coupling_eV": 3.51, "r²SCAN_gap_with_the_coupling_eV": 3.51, "valence_top_at": "near k = (0.5, 0.33, 0.5)", "conduction_bottom_at": "near k = (0, 0.08, 0)", "valence_spin_splitting_meV": 0, "valence_spin_splitting_coefficient_α_eV_Å": "under 0.05", "conduction_spin_splitting_meV": 2, "conduction_spin_splitting_coefficient_α_eV_Å": 0.06}, "structure": {"cell": {"a": 4.332, "b": 18.405, "c": 4.399}, "sites": [["Ba", "2a", 0, 0, 0], ["Ca", "4d", 0, 0.252, 0.4727], ["Zr", "4d", 0, 0.3898, 0.9941], ["O", "2b", 0, 0.5, 0.9494], ["O", "4d", 0, 0.1137, 0.472], ["O", "4d", 0, 0.2766, 0.9712], ["O", "4d", 0, 0.3867, 0.4623]], "relaxed_in": "r²SCAN", "starting_structure": "a calculated one from the Alexandria database"}, "ground_state": {"method": "r²SCAN", "program": "dft", "energy_above_hull_meV_per_atom": 105, "magnetic_order": "none"}, "notes_on_the_results": {"notes": ["Without the coupling, neither edge is a threefold level that lies clear of the other bands, so no split-off energy is given.", "Spins at the valence edge: the band's two branches lie within 1 meV of each other. Near the zone-boundary point k = (0.5, 0, 0.5) they have no splitting that is linear in k, or one with a coefficient under 0.05 eV Å.", "Spins at the conduction edge: the band's two branches lie 2.3 meV apart. The edge lies 0.028 Å⁻¹ from Γ, where time reversal makes them meet, and under 1 meV lower than the band there. Near Γ they part by 2αk, with a linear coefficient α of 0.06 eV Å along [1 0 0], under 0.05 along [0 1 0], and next to nothing at right angles to both. The spins circle round the point at right angles to k, in Rashba's pattern. Their component along any one axis makes up at most 66% of their squared length, with each direction of k weighted by its splitting squared. Rashba's pattern makes up 97% of the spins' squared length, with the same weights."]}, "run_times": {"this_property": ["r²SCAN+SOC single point with band energies (12 atoms, 64 k-points, with a search for the band edges over many further k-points): 26 s on 16 vCPUs (AMD EPYC)."]}}